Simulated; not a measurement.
{"formula": "Cs2CoP4O12", "space_group": "P2_1/c", "property": "electric field gradients and quadrupole couplings", "method": {"name": "r²SCAN+U (U = 2.3 eV on Co)", "program": "dft", "known_error": "In our tests on 74 crystals, none a known magnet or with a U, 83 quadrupole couplings lay typically 10% from the measured ones, but small ones can be far off, and in four salts with nearly degenerate d orbitals Fe's Mössbauer splittings were mostly 1.6 to 3 times too large."}, "notes": ["The gradients are for atoms at rest. Vzz is the tensor's principal value of largest size. A coupling is the size of eQVzz/h, for the isotope's tabulated quadrupole moment Q (Stone, IAEA, INDC(NDS)-0833, 2021). A site's number counts its element's sites in the structure's order.", "The gradients are those of the magnetic state, whose order, uneven filling of the orbitals or slight distortion can give a site a gradient or an asymmetry that the structure's symmetry forbids. Where it makes a site's atoms differ, the largest is given. An NQR line leaves out the hyperfine field of that order, which would split it.", "The remaining notes are on the crystal's structure and ground state.", "In our tests on oxides, the gap in r²SCAN with a U missed measured ones by 0.5 eV on average, and was about as often too wide as too narrow.", "r²SCAN+U can choose the wrong magnetic order, or give one to a crystal that really has none."], "caution": "The crystal's structure or ground state is in some doubt; see the notes after the results.", "values": {"sites": {"Cs1": {"Vzz_1e21_V_per_m2": -3.99, "asymmetry": 0.25, "isotope": "133Cs", "quadrupole_coupling_size_MHz": 0.331, "highest_NQR_line_MHz": 0.07}, "Cs2": {"Vzz_1e21_V_per_m2": 7.19, "asymmetry": 0.48, "isotope": "133Cs", "quadrupole_coupling_size_MHz": 0.597, "highest_NQR_line_MHz": 0.125}, "Co": {"Vzz_1e21_V_per_m2": 9.28, "asymmetry": 0.45, "Vzz_axis": "at 53° to its shortest bond (to O)", "isotope": "59Co", "quadrupole_coupling_size_MHz": 94.2, "highest_NQR_line_MHz": 19.8}, "P1": {"Vzz_1e21_V_per_m2": -8.22, "asymmetry": 0.49}, "P2": {"Vzz_1e21_V_per_m2": -8.3, "asymmetry": 0.4}, "P3": {"Vzz_1e21_V_per_m2": -7.33, "asymmetry": 0.47}, "P4": {"Vzz_1e21_V_per_m2": -7.5, "asymmetry": 0.53}, "O1": {"Vzz_1e21_V_per_m2": 12.4, "asymmetry": 0.54, "isotope": "17O", "quadrupole_coupling_size_MHz": 7.68, "highest_NQR_line_MHz": 2.19}, "O2": {"Vzz_1e21_V_per_m2": 7.54, "asymmetry": 0.12, "isotope": "17O", "quadrupole_coupling_size_MHz": 4.67, "highest_NQR_line_MHz": 1.4}, "O3": {"Vzz_1e21_V_per_m2": 7.31, "asymmetry": 0.16, "isotope": "17O", "quadrupole_coupling_size_MHz": 4.52, "highest_NQR_line_MHz": 1.35}, "O4": {"Vzz_1e21_V_per_m2": 8.34, "asymmetry": 0.52, "isotope": "17O", "quadrupole_coupling_size_MHz": 5.17, "highest_NQR_line_MHz": 1.48}, "O5": {"Vzz_1e21_V_per_m2": 12.5, "asymmetry": 0.7, "isotope": "17O", "quadrupole_coupling_size_MHz": 7.75, "highest_NQR_line_MHz": 2.16}, "O6": {"Vzz_1e21_V_per_m2": 12.7, "asymmetry": 0.48, "isotope": "17O", "quadrupole_coupling_size_MHz": 7.88, "highest_NQR_line_MHz": 2.27}, "O7": {"Vzz_1e21_V_per_m2": 8.38, "asymmetry": 0.37, "isotope": "17O", "quadrupole_coupling_size_MHz": 5.19, "highest_NQR_line_MHz": 1.52}, "O8": {"Vzz_1e21_V_per_m2": 8.61, "asymmetry": 0.26, "isotope": "17O", "quadrupole_coupling_size_MHz": 5.33, "highest_NQR_line_MHz": 1.58}, "O9": {"Vzz_1e21_V_per_m2": 7.99, "asymmetry": 0.17, "isotope": "17O", "quadrupole_coupling_size_MHz": 4.94, "highest_NQR_line_MHz": 1.47}, "O10": {"Vzz_1e21_V_per_m2": 8.82, "asymmetry": 0.26, "isotope": "17O", "quadrupole_coupling_size_MHz": 5.46, "highest_NQR_line_MHz": 1.62}, "O11": {"Vzz_1e21_V_per_m2": 13.2, "asymmetry": 0.41, "isotope": "17O", "quadrupole_coupling_size_MHz": 8.2, "highest_NQR_line_MHz": 2.39}, "O12": {"Vzz_1e21_V_per_m2": 8.34, "asymmetry": 0.23, "isotope": "17O", "quadrupole_coupling_size_MHz": 5.16, "highest_NQR_line_MHz": 1.53}}}, "structure": {"cell": {"a": 8.48, "b": 12.205, "c": 12.933, "beta": 111.06}, "sites": [["Cs", "4e", 0.0882, 0.1083, 0.3283], ["Cs", "4e", 0.2466, 0.0606, 0.0233], ["Co", "4e", 0.4579, 0.7312, 0.189], ["P", "4e", 0.1254, 0.7324, 0.9731], ["P", "4e", 0.1774, 0.1445, 0.692], ["P", "4e", 0.43, 0.7251, 0.9297], ["P", "4e", 0.4764, 0.0426, 0.6835], ["O", "4e", 0.0319, 0.1487, 0.569], ["O", "4e", 0.0727, 0.6565, 0.4271], ["O", "4e", 0.1016, 0.1129, 0.7741], ["O", "4e", 0.202, 0.7154, 0.0953], ["O", "4e", 0.2469, 0.677, 0.9152], ["O", "4e", 0.2801, 0.0418, 0.6682], ["O", "4e", 0.2828, 0.2458, 0.7084], ["O", "4e", 0.4188, 0.6996, 0.3367], ["O", "4e", 0.4224, 0.6011, 0.7123], ["O", "4e", 0.4748, 0.0711, 0.3319], ["O", "4e", 0.4727, 0.114, 0.5777], ["O", "4e", 0.4879, 0.2302, 0.9559]], "relaxed_in": "r²SCAN+U (U = 2.3 eV on Co)", "starting_structure": "a calculated one from the Materials Project"}, "ground_state": {"method": "r²SCAN+U", "program": "dft", "energy_above_hull_meV_per_atom": 0, "magnetic_order": "antiferromagnetic"}, "notes_on_the_results": {"notes": ["By Löwdin's projections, Co's d orbitals hold 7.19 electrons, and dxy + dx²−y² − (dxz + dyz)/2 − dz² is +0.33, with z along the axis of Vzz. These counts move charge from anions to cations, so they compare only between sites with like neighbours, and to about 0.03 electron. A positive imbalance makes Vzz more positive, but uneven p orbitals, which aren't counted, often outweigh it.", "The remaining notes are on the crystal's structure and ground state.", "The electrons with a U may settle in several states, and this is the lowest that a search found in this cell."]}, "run_times": {"this_property": ["r²SCAN+U single point with electric field gradients (76 atoms, 45 k-points, spin-polarised): 4.9 min on 16 vCPUs (AMD EPYC).", "r²SCAN+U single point (76 atoms, 45 k-points, spin-polarised): 13 min on 16 vCPUs (Intel Xeon).", "Together these used 4.7 vCPU-hours."]}}